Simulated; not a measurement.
{"formula": "Y3Mg7Ru", "space_group": "P6_3/mmc", "property": "dilute substitutional solute", "of": {"solute": "Si"}, "method": {"name": "r²SCAN supercell, relaxed in a fixed cell and corrected for its strain", "program": "dft", "known_error": "In pure non-magnetic metals, plain r²SCAN missed 22 measured heats of solution by 0.13 eV on average and up to 0.5, 32 changes of volume by 0.6 Å³ and up to 3.8, with transition metals' the worst, and 18 bindings with a vacancy by 0.07 eV and up to 0.2, and all three heats at saturation were 0.3 to 0.7 eV too high; no compound was checked."}, "notes": ["One atom of Si took the place of one of Ru or Mg or Y in a supercell of 66 atoms that repeats every 10.2 Å, and the atoms were relaxed in the fixed cell. Each of five unlike sites was calculated.", "An element's sites are numbered in the order in which the structure lists them."], "structure": {"cell": {"a": 10.2, "c": 6.056}, "sites": [["Y", "6h", 0.1294, 0.2588, 0.25], ["Mg", "2c", "1/3", "2/3", 0.25], ["Mg", "6g", 0.5, 0, 0], ["Mg", "6h", 0.7736, 0.5472, 0.25], ["Ru", "2a", 0, 0, 0]], "relaxed_in": "r²SCAN", "starting_structure": "a calculated one from the Materials Cloud three-dimensional crystals database, as copied in the data set Massive Atomic Diversity"}, "values": {"replaces": "Ru", "heat_of_solution_from_its_element_eV": -0.93, "chemical_potential_of_the_replaced_atom_for_that_heat_from_its_element_eV": -0.75, "heat_of_solution_at_saturation_eV": 0.85, "change_of_volume_Å3_per_solute_atom": -0.1}, "ground_state": {"method": "r²SCAN", "program": "dft", "energy_above_hull_meV_per_atom": 0, "magnetic_order": "none"}, "notes_on_the_results": {"notes": ["Its heat of solution on Ru is −0.93 eV, counted from Si (space group Fd-3m), so dissolving it gives off heat. That is for the growth of the host that favours the solute most, with a chemical potential, counted from the element at 0 K, of −0.75 eV for Ru, in equilibrium with solid YMg₂ from the Materials Project and solid Y₆Mg₂₃Ru (structure by analogy). The heat would be −0.37 eV on Mg3, −0.23 eV on Mg2, 0.48 eV on Mg1 and 0.68 eV on Y, in the growth that favours each. So those differences needn't be site preferences. The Si prefers the site of Ru to that of Mg3 by 0.57 eV where the host is grown poorest in Ru, the site of Ru to that of Mg3 by 0.55 eV where it is poorest in Mg, and the site of Ru to that of Mg3 by 0.25 eV where it is poorest in Y. At saturation the heat on Ru is 0.85 eV, with chemical potentials, counted from the elements at 0 K, of −1.78 eV for Si and −0.75 eV for Ru, in equilibrium with solid YMg₂ from the Materials Project, solid Y₅Si₃ from the Materials Project and solid Y₆Mg₂₃Si (structure by analogy). That heat depends on how stable solid Y₆Mg₂₃Si really is, for which only a predicted structure was used. The higher the heat at saturation, the less dissolves.", "With the Si on Ru, relaxing moves the nearest atoms: 6 Y by 0.11 Å outwards; 2 Ru by 0.13 Å inwards. The Si stays on the site, and as nearest neighbours has 6 Y at 2.85 Å and 2 Ru at 2.90 Å. By the cell's stress and the host's bulk modulus, each atom of Si would hardly change the crystal's volume, by −0.1 Å³. This state has no moments, and no run started with one on the solute.", "On Mg3 the Si would change the volume by −12.8 Å³, and has 8 Mg at 2.89 to 3.74 Å and 4 Y at 3.24 to 3.32 Å. On Mg2 it would change the volume by −14.5 Å³, and has 8 Mg at 2.89 to 3.31 Å. On Mg1 it would change the volume by −6.9 Å³, ends 0.88 Å off the site, and has 6 Mg at 2.88 to 2.93 Å. On Y it would change the volume by −11.2 Å³, ends 1.31 Å off the site, and has 2 Ru at 2.48 Å and 2 Mg at 2.77 Å.", "No site between the atoms was calculated. Each cell was relaxed again after the Si had been pushed 0.3 Å off its place, so that no symmetry could hold it. That lowered the cell's energy by 0.16 eV for the lone Si on Mg1 and 0.50 eV for the lone Si on Y, and the results above are for those forms. A lower form may still have been missed. Zero-point motion and the entropy of vibrations are left out."]}, "run_times": {"this_property": ["Choice of a supercell: 2 s on 16 vCPUs (AMD EPYC).", "r²SCAN single point, 17 runs: from 15 s (22 atoms, 432 k-points) to 3.4 min (66 atoms, 144 k-points) on 16 vCPUs (AMD EPYC), summing to 29 min.", "r²SCAN relaxation in a fixed cell, 17 runs (66 atoms, 18 k-points): from 36 s (5 steps) to 2.9 min (10 steps) on 16 vCPUs (AMD EPYC), summing to 21 min.", "Together these used 13 vCPU-hours.", "Its runs, timed or not, include those on the perfect crystal, but not any shared ones behind its elements' energies and its competing phases."]}}